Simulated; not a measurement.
{"formula": "Tl2TcI2Cl4", "space_group": "C2/m", "property": "effective masses", "method": {"name": "r²SCAN+rVV10 without spin–orbit coupling or phonons, as the bare bands' conductivity masses, averaged over each edge's carriers at 300 K", "program": "The DFT code and BoltzTraP2 26.3.1", "known_error": "We have no test on magnets, whose masses depend strongly on the functional."}, "notes": ["A carrier's mass is the harmonic mean over directions.", "The distance to the next band is the least at one k-point, among the states within 0.1 eV of the edge.", "The masses are averaged over magnetic domains.", "Spin–orbit coupling on its heavy atoms can change the masses markedly.", "The moments are held in their order, which a real crystal may have lost at 300 K. Another order, even of nearly the same energy, can halve or double a heavy mass.", "The remaining notes are on the crystal's structure and ground state.", "Without a U, the gap in r²SCAN+rVV10 of a compound with moments on an open d shell can be several times too narrow.", "r²SCAN+rVV10 can choose the wrong magnetic order, or give one to a crystal that really has none."], "values": {"electron_mass_mₑ": 1.8, "electron_masses_by_direction_mₑ": {"at 11° from the normal to the bc plane": 1.1, "at 11° from c": 2.6, "along b": 2.6}, "electron_density_of_states_mass_mₑ": 1.8, "effective_density_of_conduction_states_at_300_K_per_cm3": 6.2e+19, "distance_to_the_next_conduction_band_of_its_spin_eV": 0.08, "hole_mass_mₑ": 2.0, "hole_masses_by_direction_mₑ": {"at 9° from c": 1.1, "along b": 3.1, "at 9° from the normal to the bc plane": 5.0}, "hole_density_of_states_mass_mₑ": 3.9, "effective_density_of_valence_states_at_300_K_per_cm3": 1.9e+20, "distance_to_the_next_valence_band_of_its_spin_eV": 0.01}, "structure": {"cell": {"a": 12.797, "b": 7.064, "c": 7.185, "beta": 124.39}, "sites": [["Tl", "4i", 0.2497, 0, 0.7949], ["Tc", "2a", 0, 0, 0], ["I", "4i", 0.2563, 0, 0.3109], ["Cl", "8j", 0.0228, 0.2352, 0.7925]], "relaxed_in": "r²SCAN+rVV10", "starting_structure": "a calculated one from the Alexandria database"}, "ground_state": {"method": "r²SCAN+rVV10", "program": "dft", "energy_above_hull_meV_per_atom": 6, "magnetic_order": "antiferromagnetic"}, "notes_on_the_results": {"notes": ["The magnetic cell is twice as large as the crystal's primitive cell. That folds the bands, so the next band can be the same one, brought from another wavevector."]}, "run_times": {"this_property": ["r²SCAN+rVV10 single point with band energies, 6 runs (18 atoms, 72 k-points, spin-polarised): from 28 s (bands at 1 k-point) to 2.2 min (bands at 254 k-points) on 16 vCPUs (Intel Xeon), summing to 8.5 min.", "BoltzTraP2, band interpolation and Boltzmann transport (18 atoms, 16 bands, 551 irreducible k-points): 6 s on 4 vCPUs (AMD EPYC).", "Together these used 2.3 vCPU-hours."]}}